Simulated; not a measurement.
{"formula": "Gd3YO6", "space_group": "Cmc2_1", "property": "band gap", "method": {"name": "HSE06, without phonons or spin–orbit coupling", "program": "dft"}, "notes": ["HSE06 with spin–orbit coupling isn't set up here for magnets.", "Coordinates of k are in the reciprocal axes of the conventional cell.", "The remaining notes are on the crystal's structure and ground state.", "r²SCAN can choose the wrong magnetic order, or give one to a crystal that really has none."], "caution": "The crystal's structure or ground state is in some doubt; see the notes after the results.", "structure": {"cell": {"a": 9.054, "b": 11.255, "c": 5.751}, "sites": [["Gd", "4a", 0, 0.1023, 0], ["Gd", "8b", 0.2008, 0.3876, 0.0547], ["Y", "4a", 0, 0.3372, 0.567], ["O", "4a", 0, 0.2774, 0.2086], ["O", "4a", 0, 0.484, 0.8416], ["O", "8b", 0.1609, 0.2411, 0.7661], ["O", "8b", 0.162, 0.0173, 0.273]], "relaxed_in": "r²SCAN", "starting_structure": "a calculated one from the Alexandria database"}, "values": {"band_gap_eV": 5.31, "gap_type": "indirect", "valence_top_at": "zone-boundary point k = (0, 1, 0)", "conduction_bottom_at": "Γ", "least_direct_gap_eV": 5.49, "least_direct_gap_at": "zone-boundary point k = (0.5, 0.5, 0)", "band_gap_with_spin_orbit_eV": null}, "ground_state": {"method": "r²SCAN", "program": "dft", "energy_above_hull_meV_per_atom": 82, "band_gap_eV": 4.21, "magnetic_order": "antiferromagnetic", "kind_of_order_is_decided_in_this_method": false}, "notes_on_the_results": {"notes": ["The remaining notes are on the crystal's structure and ground state.", "Another structure of this formula, one from the Materials Project in space group R-3, lies 67 meV per atom below the crystal.", "The magnetic order is undecided, since the lowest states are too close to rank with confidence."], "on_the_method": {"known_error": "In our tests on crystals other than halides to which it gave 4 to 6 eV, HSE06 missed 14 measured band gaps by 0.4 eV on average, nearly always too narrow, and 28 edges of absorption by as much, either way."}}, "run_times": {"this_property": ["HSE06 single point with band energies (20 atoms, 16 k-points, bands at 1 k-point, spin-polarised): 90 s on 16 vCPUs (AMD EPYC)."]}}